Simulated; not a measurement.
{"formula": "Bi2ScAlO6", "space_group": "P2_1/c", "property": "refractive index and optical absorption", "method": {"name": "r²SCAN with spin–orbit coupling, by independent particles, with the shift that would give HSE06's gap without the coupling, and without excitons, local fields or phonons", "program": "dft", "known_error": "In our tests it missed 15 measured gaps of compounds of Tl, Pb or Bi by 0.4 eV on average, mostly too low, and eight refractive indices were 4% too high."}, "notes": ["Each transition is smeared by 0.1 eV, which limits how well an onset is placed.", "The remaining notes are on the crystal's structure and ground state.", "With spin–orbit coupling a gap in r²SCAN is usually too narrow, so it needn't be nearer the real one than the gap without."], "structure": {"cell": {"a": 5.446, "b": 5.612, "c": 9.506, "beta": 124.83}, "sites": [["Bi", "4e", 0.2433, 0.0428, 0.7508], ["Sc", "2a", 0, 0, 0], ["Al", "2d", 0.5, 0, 0.5], ["O", "4e", 0.1676, 0.1923, 0.4555], ["O", "4e", 0.2693, 0.7126, 0.456], ["O", "4e", 0.3513, 0.0238, 0.2615]], "relaxed_in": "r²SCAN", "starting_structure": "a calculated one from the Alexandria database"}, "values": {"refractive_index_at_long_wavelengths": 2.5, "electronic_permittivity": 6.26, "refractive_index_at_589_nm": 2.65, "refractive_index_at_589_nm_by_polarisation": {"along b": 2.61, "nearly perpendicular to the ab plane": 2.66, "at 10° from a": 2.68}, "birefringence_at_long_wavelengths": 0.057, "birefringence_at_589_nm": 0.068, "abbe_number": 13, "onset_of_direct_absorption_at_1_per_μm_eV": 3.25, "onset_above_band_gap_eV": 0.11, "onset_of_direct_absorption_at_10_per_μm_eV": 3.53, "direct_absorption_at_589_nm_per_μm": 0, "efficiency_of_an_ideal_solar_cell_0.5_μm_thick_by_direct_absorption_percent": 2.4}, "ground_state": {"method": "r²SCAN", "program": "dft", "energy_above_hull_meV_per_atom": 65, "magnetic_order": "none"}, "notes_on_the_results": {"notes": ["Every transition is moved up by 0.61 eV, which without the coupling would make the least direct gap 3.84 eV, as in HSE06. The coupling narrows r²SCAN's least direct gap by 0.59 eV, to 2.64 eV, which the shift makes 3.25 eV. It narrows r²SCAN's band gap by 0.58 eV, and the same change turns the 3.72 eV in HSE06 into 3.14 eV.", "Some polarisation reaches 1 per μm at 3.25 eV, and at 3.40 eV all of them do, a spread of 0.16 eV. The first polarisation lies perpendicular to the ab plane and the last along b, 90° apart.", "Up to 10 eV, the mean ε₂, smoothed, has peaks of 8.2 at 5.3 eV, 8.3 at 6.9 eV and 4.2 at 9.7 eV.", "Sunlight (AM1.5G) offers 1.2 mA/cm² above the band gap of 3.14 eV, of which a film 500 nm thick on a mirror, with no reflection at its front, absorbs 0.9 by direct transitions. With only the radiative loss of a perfect absorber with that gap, a film's efficiency would be 2.4%.", "Without the coupling, by the same functional and shift, absorption would reach 1 per μm at 3.86 eV, which is 0.14 eV above its band gap of 3.72 eV; the spread between polarisations would be 0.22 eV; the index at 589 nm would be 2.52; the Abbe number would be 18.8; a film's efficiency would be 0.1%.", "The remaining notes are on the crystal's structure and ground state.", "Without spin–orbit coupling, a wide gap in r²SCAN of an oxide of Bi is typically within about 10% of the measured edge of absorption."]}, "run_times": {"this_property": ["r²SCAN single point (20 atoms, 36 k-points): 11 s on 4 vCPUs (AMD EPYC).", "HSE06 single point with band energies (20 atoms, 24 k-points, bands at 6 k-points): 24 s on 16 vCPUs (AMD EPYC).", "r²SCAN+SOC single point with band energies (20 atoms, 36 k-points, with a search for the band edges over many further k-points): 16 s on 16 vCPUs (AMD EPYC).", "r²SCAN+SOC single point with independent-particle optics (20 atoms, 60 k-points, 1,620-point k-mesh for the optics, 130 empty bands): 31 min on 32 vCPUs (AMD EPYC).", "r²SCAN single point with independent-particle optics (20 atoms, 60 k-points, 1,620-point k-mesh for the optics, 65 empty bands): 3.5 min on 16 vCPUs (AMD EPYC).", "r²SCAN single point with independent-particle optics (20 atoms, 72 k-points, 65 empty bands): 6.5 min on 4 vCPUs (AMD EPYC).", "Together these used 18 vCPU-hours."]}}